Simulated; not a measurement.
{"formula": "Ag2MoI4O14", "space_group": "C2/c", "property": "the gap and the moments in HISS, a hybrid with two range separations", "method": {"name": "a middle-range hybrid, starting from the crystal as relaxed in r²SCAN", "program": "dft", "run_in": "HISS", "in_general": "HISS has exact exchange only at middle range (Lucero et al., 2012). Spin–orbit coupling and zero-point motion are left out. Allowing for those, in our tests it usually beat HSE06 in main-group semiconductors above 1.5 eV (tetrahedral ones mostly within 0.3), copper and silver halides, and wide-gap ionic crystals, though there it stays too narrow. Narrower gaps were too wide, and transition-metal oxides' by up to 3 eV. The DFT code gives the levels and the moments, and our own scripts find the band edges among them.", "caveats": ["The authors of HISS fitted its three parameters partly to the band gaps of a small set of solids, and this crystal may have been among them."]}, "notes": ["The DFT code calculated the crystal as relaxed in r²SCAN, with no atom moved, in HISS, which has exact exchange only at middle range, on PBE: at most 36%, where two electrons are 0.8 Å apart, and none where they meet or are far apart."], "values": {"band_gap_by_HISS_in_eV": 3.76, "excess_of_the_least_direct_gap_over_the_band_gap_by_HISS_in_eV": 0.14}, "structure": {"cell": {"a": 12.571, "b": 5.702, "c": 17.516, "beta": 99.07}, "sites": [["Ag", "8f", 0.1747, -0.0014, 0.4615], ["Mo", "4e", 0, 0.9264, 0.25], ["I", "8f", 0.0435, 0.4134, 0.5886], ["I", "8f", 0.2125, 0.5048, 0.8265], ["O", "8f", 0.0128, 0.151, 0.8592], ["O", "8f", 0.0493, 0.3062, 0.9976], ["O", "8f", 0.1093, 0.1107, 0.2552], ["O", "8f", 0.1146, 0.3707, 0.7491], ["O", "8f", 0.1224, 0.3899, 0.3907], ["O", "8f", 0.1619, 0.2553, 0.5681], ["O", "8f", 0.2362, 0.2547, 0.1213]], "relaxed_in": "r²SCAN", "starting_structure": "a measured one from the Crystallography Open Database"}, "notes_on_the_results": {"notes": ["Band gap (HISS): 3.76 eV, indirect, from the zone-boundary point k = (1, 0, 0) to a point near k = (0.07, 0.46, −0.01). The least direct gap is 3.90 eV, at a point near k = (0.78, 0.03, −0.05). r²SCAN's own gap is 2.12 eV, and its least direct gap is 2.23 eV. Here k is in the reciprocal axes of the conventional cell."]}, "run_times": {"this_calculation": ["HISS single point with band energies (42 atoms, 15 k-points, bands at 8 k-points): 7.5 min on 32 vCPUs (AMD EPYC)."]}}